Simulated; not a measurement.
{"formula": "DyPtSi", "space_group": "Pnma", "property": "orbital make-up of the electronic states", "method": {"name": "r²SCAN, with Löwdin's projections of the states", "program": "our DFT code", "known_error": "In our tests on 61 crystals, our DFT code and VASP agreed within 0.05 eV on a centre and 1 point on a share nine times in ten, but another choice of orbitals often changes a share by 10 to 60% of itself, and typically moves a centre by 0.1 eV, or by 0.3 for an early metal's d and 0.7 for a metal's p."}, "notes": ["Our DFT code projects the states on free atoms' orbitals, made orthogonal by Löwdin's method, and our own script averages over energy, so counts and shares are approximate.", "A shell's centre is the mean energy of the middle 80% of its filled states, over all its element's atoms, and its marks are the means around their 10% and 90% points. Its count includes its share of the bonds, so a formally empty shell has one too.", "Energies are from the Fermi level, and states are counted down to −12 eV, or −17 for Dy 5d and Si 3p. A shell may have gaps between its marks, so its centre is a mean and needn't be a level. Weight in a distant band can pull a mark far out, and the centre too.", "Densities of states are of both spins, and are converged to about 5%, except beside narrow peaks and in dips. Those at the Fermi level are averaged over about 0.1 eV, so beside a steep edge they take in its tail.", "The rest of the states lies in shells that aren't named, such as most elements' outer s, or in no orbital, as between the atoms. Most metals' empty p shells aren't projected on, so their neighbours' counts and shares take in part of that weight.", "The d shell of Dy is wide enough to take in part of the neighbours' states, so its weight in the filled states and at the Fermi level can be too high.", "These states are calculated without spin–orbit coupling, which would split Pt 5d.", "The remaining notes are on the crystal's structure and ground state.", "A real form can lie above another if it is made at high pressure or temperature. DFT can also misrank two forms, as r²SCAN puts rutile above anatase, and hcp Co above bcc.", "Dy is calculated as trivalent, with its 4f electrons held in the core, so their moment and levels are left out. Its PAW file is pslibrary's, regenerated with an added f projector that was set by agreement with VASP.", "The ground state's values with spin–orbit coupling are our DFT code's without it, plus the changes that VASP finds in r²SCAN, since our DFT code can't add it with our PAW files that hold 4f electrons in the core."], "values": {"filled_shells": {"Dy 5d": {"electrons_per_atom": 2.2, "centre_eV": -3.02, "lower_mark_eV": -7.6, "upper_mark_eV": -0.4}, "Pt 5d": {"electrons_per_atom": 8.9, "centre_eV": -4.02, "lower_mark_eV": -5.5, "upper_mark_eV": -2.2}, "Si 3p": {"electrons_per_atom": 3.0, "centre_eV": -3.37, "lower_mark_eV": -6.0, "upper_mark_eV": -0.6}}, "states_at_the_fermi_level_per_eV_per_atom": 0.41, "mean_states_per_eV_per_atom_in_ranges_from_the_fermi_level": {"−1.5 to 0 eV": 0.55, "−0.3 to 0 eV": 0.44, "0 to 0.3 eV": 0.34, "0 to 1.5 eV": 0.42}, "shares_at_the_fermi_level_percent": {"Dy 5d": 39, "Si 3p": 30, "Pt 5d": 19, "the rest": 12}, "states_at_the_fermi_level_per_eV_per_atom_of_its_element": {"Dy 5d": 0.48, "Pt 5d": 0.24, "Si 3p": 0.37}}, "structure": {"cell": {"a": 7, "b": 4.27, "c": 7.426}, "sites": [["Dy", "4c", -0.0039, 0.25, 0.2011], ["Pt", "4c", 0.1998, 0.25, 0.585], ["Si", "4c", 0.3136, 0.25, 0.9122]], "relaxed_in": "r²SCAN", "starting_structure": "a measured one from the Crystallography Open Database"}, "ground_state": {"method": "r²SCAN", "program": "our DFT code", "energy_above_hull_meV_per_atom": 9, "magnetic_order_without_4f_moments": "none"}, "notes_on_the_results": {"notes": ["Within 1.5 eV of the Fermi level the density of states, per eV and atom and averaged over about 0.1 eV, is highest (0.89) at +1.25 eV. Within 1.5 eV of the Fermi level it is lowest (0.22) at +0.75 eV.", "The remaining notes are on the crystal's structure and ground state.", "The crystal lies 9 meV per atom above another structure of this formula, one from Alexandria in space group Imm2."]}, "run_times": {"this_property": ["Our DFT code, r²SCAN single point with density of states (12 atoms, 200 k-points, 1,350-point k-mesh for the density of states): 25 s on 16 vCPUs (AMD EPYC)."]}}